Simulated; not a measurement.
{"material": "amorphous Al₉₅Si₅ oxynitride with 23% N", "family": "amorphous high-κ oxides", "design": {"base": "Al", "second": "Si", "second_percent": 5, "third": null, "third_percent": 0, "fourth": null, "fourth_percent": 0, "nitrogen": 23}, "nominal_atomic_percent": {"Al": 40.12, "N": 13.29, "O": 44.48, "Si": 2.11}, "method": "One cell of this glass, which learned potentials quenched from the melt and DFT then relaxed. One cell's values scatter about the glass's. Springs kept the hot anions from pairing. So fast a quench leaves more disorder than a real glass has, and the composition may really crystallise or unmix. VASP then calculated the cells in r²SCAN+rVV10 at one k-point, without spin. A cell counts as relaxed if no force is over 0.15 eV/Å. A learned potential proposes how the ions follow a strain or a field, and directions in which it slides are pinned. That can leave one cell's modulus a fifth too high. The moduli are Voigt's averages, an upper bound. Neighbours are counted within 1.32 times the cation's usual distance to its three nearest anions, and their means are over the cations. The mean bond length averages each kind of bond's median. The formation energy is from the elements' crystals and molecules, whose runs had their own cutoff and k-meshes, with no correction. The electrons' responses are plain r²SCAN's. The spectrum is of independent electrons on a finer mesh, with the empty bands raised by HSE06's shift. Tauc's line is fitted where α is 30,000 to 200,000 per cm, and no gap is given where it ends well below the cells' lowest transitions. The index is at 633 nm, from ε∞ in a finite field, with that spectrum's dispersion.", "check_against_measurements": {"summary": "Against measurements on dense films and bulk glasses of oxides and oxynitrides, this method's mean error, and its root-mean-square error in a change, were: density 1% low and 5% (45 cases); Young's modulus 18% low and 21% (29 cases); index 1% high and 3% (34 cases); dielectric constant κ 3% low and 37% (76 cases); Tauc gap 13% low and 23% (31 cases, and 1 with no value). Over amorphous materials of all sorts, they were 1% high and 2% for 50 bond lengths, and 1% high and 13% for 53 coordination numbers. No formation energy or thermal conductivity was compared.", "properties": {"density": {"bar": "met", "least_change_taken_as_resolved": "12%"}, "Young's modulus": {"bar": "missed, with an error in a change of 21% (23% among films), against a bar of 11% and 64% for predicting no change", "least_change_taken_as_resolved": "26%"}, "refractive index": {"bar": "missed, with an error in a change of 4.1% among films, against a bar of 3.5% and 19% for predicting no change", "least_change_taken_as_resolved": "7%"}, "dielectric constant κ": {"bar": "missed, with an error in a change of 37% (45% among films), against a bar of 15% and 90% for predicting no change", "least_change_taken_as_resolved": "57%"}, "Tauc gap": {"bar": "missed, with an error in a change of 23%, against a bar of 9% and 39% for predicting no change", "least_change_taken_as_resolved": "26%"}, "mean bond length": {"bar": "missed, with an error in a change of 2.7% among films, against a bar of 2% and 22% for predicting no change", "least_change_taken_as_resolved": "4%"}, "mean coordination number": {"bar": "missed, with an error in a change of 13% (15% among films), against a bar of 10% and 69% for predicting no change", "least_change_taken_as_resolved": "17%"}}}, "atoms_in_the_cell": {"Al": 39, "N": 13, "O": 43, "Si": 2}, "density_g_per_cm3": 3.058, "youngs_modulus_gpa": 147.285, "mean_coordination": 4.317, "mean_bond_length_angstrom": 1.823, "formation_energy_ev_per_atom": -2.719, "static_dielectric_constant": 9.629, "refractive_index": 1.763, "tauc_gap_ev": 4.886, "bulk_modulus_gpa": 96.544, "shear_modulus_gpa": 59.116, "electronic_dielectric_constant": 3.044, "hse06_gap_between_levels_at_gamma_ev": 4.16, "failures": [], "structure_from_the_learned_potential": {"cubic_cell_side_angstrom": 10.272, "positions_angstrom": {"Al": [[2.399, 6.881, 6.509], [6.277, 3.904, 6.221], [0.35, 6.221, 1.694], [3.475, 5.436, 1.533], [7.056, 4.369, 9.054], [7.401, 8.814, 8.199], [2.087, 8.553, 0.832], [1.861, 4.742, 4.049], [2.598, 9.954, 6.862], [0.592, 0.069, 8.957], [7.387, 5.121, 4.197], [0.099, 8.4, 7.118], [6.268, 0.374, 0.882], [8.132, 1.712, 8.612], [5.861, 3.116, 2.233], [7.947, 8.187, 5.126], [4.503, 3.978, 9.932], [4.633, 8.35, 2.649], [3.215, 1.452, 10.009], [0.703, 0.688, 1.7], [2.748, 3.0, 2.299], [7.558, 8.3, 2.028], [9.898, 3.181, 0.018], [4.356, 6.38, 4.527], [1.668, 8.605, 3.792], [5.158, 8.843, 6.001], [9.608, 0.232, 4.49], [8.31, 2.417, 2.385], [4.087, 2.127, 4.917], [2.683, 6.752, 9.248], [9.26, 8.602, 0.143], [1.569, 2.234, 5.532], [8.133, 5.474, 1.3], [8.554, 2.358, 5.454], [5.941, 6.462, 6.666], [5.652, 6.851, 0.049], [5.865, 0.991, 6.994], [6.491, 0.531, 3.725], [4.539, 9.356, 9.061]], "N": [[8.908, 7.196, 1.4], [7.402, 4.292, 2.579], [4.143, 5.805, 10.092], [0.591, 9.568, 0.493], [6.927, 1.935, 1.347], [6.843, 8.054, 6.559], [5.791, 5.399, 5.094], [2.591, 3.023, 4.137], [4.439, 9.905, 7.346], [9.195, 8.61, 8.578], [8.195, 1.354, 3.938], [4.268, 3.667, 1.497], [0.761, 7.017, 3.411]], "O": [[8.441, 3.394, 9.259], [1.629, 6.822, 0.554], [5.953, 0.152, 5.384], [5.105, 2.579, 6.344], [2.786, 5.787, 5.11], [5.969, 8.184, 9.188], [9.9, 2.129, 1.583], [6.951, 0.318, 8.432], [2.853, 8.845, 2.419], [2.341, 0.465, 8.93], [1.94, 4.705, 2.208], [5.822, 3.211, 9.172], [0.947, 3.87, 9.463], [0.829, 10.028, 7.204], [1.627, 3.195, 6.937], [2.263, 1.595, 1.307], [4.299, 7.135, 6.662], [7.878, 3.935, 5.387], [6.605, 5.1, 7.544], [6.991, 5.657, 10.219], [5.976, 7.544, 1.65], [3.455, 8.337, 10.009], [7.585, 2.054, 6.924], [7.738, 9.526, 0.739], [8.502, 6.526, 4.586], [2.85, 1.01, 5.654], [0.391, 6.832, 6.18], [4.0, 6.49, 2.781], [0.181, 4.708, 4.564], [7.572, 8.994, 3.628], [9.393, 9.085, 5.556], [10.193, 1.683, 5.433], [1.897, 7.836, 7.972], [5.364, 2.106, 3.678], [9.714, 4.739, 1.063], [5.528, 9.954, 2.4], [3.241, 3.037, 9.12], [2.301, 8.592, 5.476], [4.739, 0.493, 10.173], [2.466, 5.427, 7.982], [0.645, 10.14, 3.341], [9.751, 1.405, 9.22], [4.872, 8.122, 4.387]], "Si": [[2.008, 3.882, 8.296], [10.18, 6.308, 4.693]]}}, "structure_relaxed_by_dft": {"cubic_cell_side_angstrom": 10.242, "positions_angstrom": {"Al": [[2.382, 6.853, 6.496], [6.277, 3.87, 6.217], [0.357, 6.188, 1.698], [3.459, 5.416, 1.508], [7.065, 4.379, 9.017], [7.38, 8.788, 8.172], [2.085, 8.528, 0.831], [1.847, 4.726, 4.027], [2.583, 9.939, 6.867], [0.581, 0.073, 8.932], [7.349, 5.111, 4.183], [0.098, 8.365, 7.109], [6.258, 0.376, 0.879], [8.084, 1.734, 8.603], [5.845, 3.11, 2.218], [7.92, 8.17, 5.11], [4.52, 3.956, 9.883], [4.613, 8.329, 2.641], [3.214, 1.446, 9.971], [0.706, 0.686, 1.701], [2.743, 2.984, 2.284], [7.53, 8.273, 2.024], [9.881, 3.17, 0.023], [4.331, 6.357, 4.515], [1.662, 8.58, 3.793], [5.128, 8.824, 5.984], [9.581, 0.232, 4.483], [8.296, 2.425, 2.391], [4.072, 2.113, 4.897], [2.675, 6.728, 9.218], [9.234, 8.57, 0.148], [1.565, 2.226, 5.512], [8.112, 5.463, 1.3], [8.535, 2.363, 5.447], [5.918, 6.441, 6.644], [5.632, 6.834, 0.043], [5.824, 0.996, 6.981], [6.469, 0.53, 3.712], [4.533, 9.329, 9.039]], "N": [[8.89, 7.175, 1.407], [7.374, 4.284, 2.565], [4.138, 5.776, 10.039], [0.589, 9.541, 0.491], [6.925, 1.935, 1.341], [6.814, 8.035, 6.538], [5.761, 5.371, 5.082], [2.579, 3.009, 4.118], [4.421, 9.883, 7.332], [9.162, 8.56, 8.559], [8.169, 1.352, 3.934], [4.254, 3.65, 1.47], [0.762, 6.991, 3.402]], "O": [[8.45, 3.415, 9.222], [1.626, 6.797, 0.553], [5.916, 0.163, 5.366], [5.063, 2.578, 6.328], [2.772, 5.754, 5.103], [5.956, 8.165, 9.162], [9.884, 2.127, 1.591], [6.936, 0.319, 8.386], [2.843, 8.824, 2.418], [2.332, 0.462, 8.894], [1.932, 4.687, 2.193], [5.85, 3.187, 9.134], [0.994, 3.832, 9.474], [0.814, 9.999, 7.186], [1.615, 3.182, 6.916], [2.262, 1.581, 1.293], [4.279, 7.114, 6.653], [7.862, 3.934, 5.357], [6.595, 5.093, 7.517], [6.973, 5.65, 10.192], [5.952, 7.522, 1.646], [3.455, 8.308, 9.985], [7.53, 2.101, 6.912], [7.713, 9.491, 0.734], [8.465, 6.514, 4.568], [2.838, 1.0, 5.632], [0.382, 6.797, 6.171], [3.98, 6.463, 2.768], [0.165, 4.684, 4.534], [7.544, 8.981, 3.617], [9.368, 9.055, 5.541], [10.163, 1.677, 5.423], [1.873, 7.81, 7.963], [5.34, 2.104, 3.657], [9.688, 4.723, 1.065], [5.503, 9.928, 2.391], [3.271, 3.016, 9.054], [2.29, 8.557, 5.473], [4.735, 0.497, 10.14], [2.452, 5.412, 7.949], [0.65, 10.114, 3.337], [9.706, 1.401, 9.204], [4.85, 8.094, 4.377]], "Si": [[2.02, 3.862, 8.272], [10.139, 6.288, 4.677]]}}, "run_times": ["melt and quench on the learned potential PET-MAD-S 1.6 (with VASP's single points, to correct its pressure), 6 runs (97 to 102 atoms): 5,047 to 8,960 s each on 4 vCPUs (AMD EPYC, Intel Xeon).", "r²SCAN+rVV10 relaxation in VASP, 6 runs (97 to 102 atoms): 198 to 331 s each on 16 vCPUs (AMD EPYC, Intel Xeon).", "r²SCAN response to a field in VASP, 4 runs (97 to 102 atoms): 480 to 794 s each on 16 vCPUs (AMD EPYC, Intel Xeon).", "r²SCAN+rVV10 force constants in VASP, 4 runs (97 to 102 atoms): 273 to 599 s each on 16 vCPUs (AMD EPYC, Intel Xeon).", "r²SCAN+rVV10 elastic constants in VASP, 6 runs (97 to 102 atoms): 504 to 817 s each on 16 vCPUs (AMD EPYC, Intel Xeon).", "HSE06 levels in VASP, 4 runs (97 to 102 atoms): 71 to 118 s each on 16 vCPUs (AMD EPYC, Intel Xeon).", "r²SCAN optical spectrum in VASP, 4 runs (97 to 102 atoms): 340 to 573 s each on 16 vCPUs (AMD EPYC, Intel Xeon)."]}